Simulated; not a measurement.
{"formula": "La2ICl5", "space_group": "Pm", "property": "band gap", "method": {"name": "HSE06, without phonons or spin–orbit coupling, but for the values that name the coupling", "program": "dft"}, "notes": ["The change that spin–orbit coupling makes to the gap is from HSE06 made self-consistent with it."], "values": {"band_gap_eV": 4.69, "gap_type": "direct", "valence_top_at": "Γ", "conduction_bottom_at": "Γ", "least_direct_gap_eV": 4.69, "band_gap_with_spin_orbit_eV": 4.45, "least_direct_gap_with_spin_orbit_eV": 4.45}, "structure": {"cell": {"a": 7.354, "b": 4.413, "c": 7.723, "beta": 116.12}, "sites": [["La", "1a", 0, 0, 0], ["La", "1b", 0.3407, 0.5, 0.6647], ["I", "1a", 0.4329, 0, 0.3982], ["Cl", "1a", 0.0663, 0, 0.6325], ["Cl", "1a", 0.5746, 0, 0.9329], ["Cl", "1b", 0.267, 0.5, 0.0019], ["Cl", "1b", 0.7766, 0.5, 0.7496], ["Cl", "1b", 0.9806, 0.5, 0.2518]], "relaxed_in": "r²SCAN+rVV10", "starting_structure": "a calculated one, made by putting other elements into a structure from the Materials Project or the Crystallography Open Database and relaxing it with the learned potential PET-OMat"}, "ground_state": {"method": "r²SCAN+rVV10", "program": "dft", "energy_above_hull_meV_per_atom": 21, "band_gap_eV": 3.65, "band_gap_with_spin_orbit_eV": 3.41, "magnetic_order": "none"}, "notes_on_the_results": {"on_the_method": {"known_error": "In our tests on ten ionic halides to which it gave 4 to 6 eV, HSE06 was 1.1 to 2.6 eV narrower than the measured band gap."}}, "run_times": {"this_property": ["HSE06 single point with band energies, 2 runs (8 atoms): 15 s (30 k-points, bands at 6 k-points) and 17 s (24 k-points, bands at 1 k-point) on 16 vCPUs (Intel Xeon).", "HSE06+SOC single point with band energies (8 atoms, 24 k-points, bands at 1 k-point): 99 s on 16 vCPUs (Intel Xeon).", "Together these used 35 vCPU-minutes."]}}